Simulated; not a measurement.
{"material": "amorphous SiO₂/largely crystalline HfO₂ with an oxide layer of 50% Be and 50% Ra", "family": "dipole layers between amorphous silica and largely crystalline hafnia", "design": {"dopant": "Ra", "codopant": "Be", "share": 50}, "added_cations_1e14_per_cm2": {"Be": 3.63, "Ra": 3.63}, "method": "Learned potentials made this structure. NEP89 quenched the two films, and PET-MAD relaxed them, and then, with every mass set to 25 u, melted the middle of the stack at 5000 K, held it at 3200 K for 4.5 ps, cooled it to 1400 K in 9 ps and then to 100 K, and relaxed it. r²SCAN at 500 eV (PAW, Γ point, dipole correction) then relaxed it for up to 12 steps, towards 0.12 eV/Å. Atoms tagged 0 stayed where the potentials put them, and those tagged 2 moved as one body. The undoped stacks' and crystalline oxides' values were calculated beforehand in the DFT code, with the same PAW files. A threshold shift is the vacuum step of a blank, which is the same stack with a layer of HfO₂, less this stack's.", "check_against_measurements": "This method missed its check: for six elements, differences between mean shifts were 0.32 V off, where 0.25 was allowed and predicting no change gives 0.44. That supports a large change's direction, and not its size. The other quantities are unchecked. No measured shift was compared for Be. No measured shift was compared for Ra.", "limits": "There is no silicon channel, gate metal or fixed charge, and the layer was put at the interface by hand. The potentials have no explicit long-range electrostatics. PET-MAD's energies favour large dipoles more than r²SCAN's do, so it probably exaggerates differences between layers. The slab's free faces can set its gap. The melt's height is fixed by an assumed volume for each oxide, which the added thickness mostly repeats.", "note": "This is one small glass. Its step scatters from glass to glass by 0.6 to 1.2 V, depending on the layer, so only the mean of many is a prediction. A state's shares are as the DFT code divides it among the atoms, and another division would give other shares.", "zero_of_the_shifts": "The blank only adds HfO₂ to HfO₂, which should shift nothing, yet its vacuum step lies 0.26 ± 0.05 V from that of the stack with no layer, for an unknown cause. So the zero of these shifts is unsure by about that much, and those from the blank were mostly more negative than the measured ones.", "threshold_shift_of_all_cells_V": {"mean": -0.628, "standard_error": 0.077, "cells": 128, "mean_from_the_stack_with_no_layer": -0.363}, "r2SCAN": {"vacuum_step_hafnia_less_silica_eV": -0.772, "slab_gap_eV": 3.922, "highest_filled_state_shares": {"O": 0.95, "Si": 0.0, "Hf": 0.05, "Ra": 0.0, "Be": 0.0}, "lowest_empty_state_shares": {"O": 0.45, "Si": 0.0, "Hf": 0.52, "Ra": 0.02, "Be": 0.0}, "threshold_shift_V": -0.854, "largest_force_left_eV_per_angstrom": 0.387, "dopants": {"Be": {"effective_coordination_number": 3.14, "oxygen_bond_angstrom": 1.596, "share_of_its_oxygens_on_Si": 0.55, "share_of_its_oxygens_on_Hf": 0.45}, "Ra": {"effective_coordination_number": 6.41, "oxygen_bond_angstrom": 2.854, "share_of_its_oxygens_on_Si": 0.35, "share_of_its_oxygens_on_Hf": 0.78}}, "Si_O_Si_bridges": 43, "oxygens_on_one_Si": 10, "O_O_bonds": 0}, "structure_from_the_learned_potentials": {"cell_angstrom": [10.5, 10.5, 29.0], "elements": "O Si O O O O O O O O O O O Si Si Si O O Si Si O O O O Si Si O Si Si O Si O Si O O O O Si O Si Si O O O Si O O O O O Si O O O O O O O Si O Si O Si O O Si Si Si Si O O O O Hf O O O Hf O O O Hf O O Hf O O Hf Hf O O Hf O O O O Hf O O O O Hf Hf O Hf O Hf Hf O Hf O O O Hf O O Hf O O Hf O O O Hf Hf O Hf O O O O Hf Hf O O Hf O O O O O Hf O O O O Ra Be Be Be Ra Ra O O Ra O O O Be O", "tags": "1001100011101111001100100000111001101100011111010110100111100001110011001211212221112211222111111221212222212112122211212211211122122112211122211111111111111111", "positions_angstrom": [[0.777, 9.223, 16.21], [8.002, 7.991, 6.321], [7.133, 3.147, 7.692], [7.921, 6.588, 9.769], [1.227, 4.622, 10.795], [8.863, 3.274, 5.785], [6.727, 7.056, 5.935], [1.797, 2.548, 8.771], [1.436, 10.431, 13.579], [4.636, 4.918, 13.08], [2.685, 6.631, 11.119], [3.029, 1.208, 6.857], [9.928, 0.307, 12.046], [6.494, 9.879, 12.356], [8.496, 4.661, 12.929], [4.403, 5.172, 14.677], [7.755, 9.486, 5.66], [6.931, 1.698, 5.436], [4.953, 4.379, 11.595], [2.478, 8.118, 11.617], [6.109, 5.636, 8.068], [7.339, 0.576, 7.796], [7.961, 3.425, 12.021], [2.779, 5.827, 8.673], [5.842, 5.8, 6.48], [6.678, 1.872, 8.563], [9.803, 2.257, 8.24], [6.895, 0.259, 6.237], [4.756, 9.136, 9.852], [10.28, 2.625, 10.666], [0.477, 3.568, 11.76], [10.271, 7.116, 8.452], [10.006, 3.238, 6.922], [5.653, 9.675, 13.778], [5.465, 2.858, 11.814], [5.298, 10.439, 6.239], [5.954, 5.331, 10.756], [6.948, 2.262, 11.589], [10.113, 4.796, 7.368], [2.876, 5.554, 7.073], [8.895, 7.682, 9.111], [7.211, 1.932, 10.052], [8.11, 6.149, 12.648], [5.734, 9.976, 10.869], [0.3, 1.014, 13.245], [7.945, 4.25, 14.411], [8.03, 8.326, 7.906], [3.671, 4.244, 10.636], [1.516, 6.285, 6.488], [2.517, 8.132, 13.249], [10.39, 9.837, 10.806], [4.183, 9.732, 8.405], [7.079, 0.941, 12.523], [0.881, 2.665, 6.273], [4.234, 6.1, 6.35], [9.299, 8.883, 10.13], [4.4, 3.791, 15.551], [3.441, 9.062, 10.794], [2.559, 5.319, 10.206], [3.01, 3.944, 6.88], [10.464, 6.344, 7.029], [6.355, 4.455, 5.665], [4.367, 0.51, 7.443], [10.123, 4.446, 12.818], [0.547, 0.327, 9.691], [6.333, 6.324, 9.529], [2.219, 2.569, 7.191], [7.271, 3.165, 6.08], [0.393, 1.912, 9.356], [5.426, 7.68, 9.592], [9.401, 7.14, 6.023], [5.075, 1.674, 8.345], [3.682, 3.14, 19.99], [9.201, 10.372, 23.137], [3.426, 0.52, 18.792], [7.416, 0.156, 18.96], [5.7, 8.908, 21.743], [9.715, 6.184, 19.466], [2.2, 1.131, 21.557], [2.201, 3.657, 21.745], [7.451, 1.166, 23.512], [9.714, 8.027, 15.601], [6.756, 7.492, 17.281], [7.736, 5.424, 19.267], [7.45, 7.79, 22.033], [3.949, 6.416, 23.504], [9.564, 6.008, 15.703], [6.571, 3.901, 18.738], [2.201, 10.374, 23.138], [3.952, 9.224, 23.564], [9.199, 1.126, 21.554], [5.431, 0.302, 18.515], [4.979, 5.155, 18.667], [7.562, 7.888, 19.898], [0.289, 7.715, 20.032], [5.143, 8.894, 18.88], [7.577, 5.722, 15.747], [3.951, 1.166, 23.508], [2.201, 8.907, 21.746], [5.671, 10.246, 16.588], [5.701, 6.383, 21.552], [2.952, 5.079, 19.678], [3.95, 2.541, 22.037], [9.2, 3.652, 21.748], [5.701, 5.125, 23.133], [7.448, 3.976, 23.563], [3.949, 7.792, 22.035], [9.116, 1.398, 19.378], [7.45, 9.224, 23.56], [5.872, 8.478, 15.555], [0.445, 2.283, 19.799], [0.452, 3.973, 23.563], [7.709, 7.69, 14.77], [5.702, 10.375, 23.137], [9.202, 8.903, 21.745], [0.448, 6.414, 23.513], [8.301, 8.916, 18.317], [5.317, 2.395, 17.713], [9.204, 6.376, 21.552], [2.273, 2.095, 18.916], [2.195, 6.38, 21.554], [3.951, 3.975, 23.563], [1.502, 1.477, 17.05], [10.314, 0.476, 16.592], [0.45, 7.786, 22.038], [0.994, 8.806, 11.48], [5.814, 7.021, 19.211], [1.009, 5.23, 19.104], [0.451, 9.223, 23.564], [7.45, 6.417, 23.504], [2.971, 5.939, 14.831], [2.2, 5.124, 23.136], [7.449, 2.539, 22.038], [9.547, 7.391, 17.825], [3.795, 6.962, 19.834], [0.451, 2.538, 22.037], [5.7, 3.658, 21.742], [9.154, 1.952, 17.427], [7.582, 8.747, 12.303], [3.894, 8.353, 15.53], [5.703, 1.132, 21.556], [9.201, 5.123, 23.137], [0.448, 1.164, 23.508], [8.603, 9.644, 16.359], [10.277, 8.22, 13.791], [9.973, 10.182, 18.595], [0.91, 4.215, 15.855], [3.087, 7.47, 14.567], [8.018, 7.582, 13.147], [1.03, 8.916, 13.317], [3.373, 0.512, 15.124], [2.128, 8.714, 18.574], [1.113, 2.415, 12.786], [2.84, 3.76, 17.772], [7.245, 1.88, 15.42], [5.61, 6.187, 15.15], [7.54, 2.587, 19.891], [10.008, 1.322, 14.646], [4.257, 3.45, 17.095], [7.26, 4.191, 16.929]]}, "structure_after_r2SCAN": {"cell_angstrom": [10.5, 10.5, 29.0], "elements": "O Si O O O O O O O O O O O Si Si Si O O Si Si O O O O Si Si O Si Si O Si O Si O O O O Si O Si Si O O O Si O O O O O Si O O O O O O O Si O Si O Si O O Si Si Si Si O O O O Hf O O O Hf O O O Hf O O Hf O O Hf Hf O O Hf O O O O Hf O O O O Hf Hf O Hf O Hf Hf O Hf O O O Hf O O Hf O O Hf O O O Hf Hf O Hf O O O O Hf Hf O O Hf O O O O O Hf O O O O Ra Be Be Be Ra Ra O O Ra O O O Be O", "tags": "1001100011101111001100100000111001101100011111010110100111100001110011001211212221112211222111111221212222212112122211212211211122122112211122211111111111111111", "positions_angstrom": [[0.914, 9.213, 15.784], [8.002, 7.991, 6.321], [7.133, 3.147, 7.692], [7.922, 6.578, 9.738], [1.234, 4.732, 10.838], [8.863, 3.274, 5.785], [6.727, 7.056, 5.935], [1.797, 2.548, 8.771], [1.639, 10.45, 13.448], [4.469, 5.03, 13.016], [2.852, 6.674, 11.072], [3.029, 1.208, 6.857], [10.093, 0.325, 11.961], [6.698, 9.996, 12.182], [8.614, 4.831, 12.752], [4.397, 5.341, 14.622], [7.755, 9.486, 5.66], [6.931, 1.698, 5.436], [4.918, 4.45, 11.591], [2.522, 8.141, 11.584], [6.109, 5.636, 8.068], [7.339, 0.576, 7.796], [8.022, 3.67, 11.756], [2.779, 5.827, 8.673], [5.842, 5.8, 6.48], [6.678, 1.872, 8.563], [9.803, 2.257, 8.24], [6.895, 0.259, 6.237], [4.823, 9.18, 9.851], [10.325, 2.669, 10.646], [0.568, 3.573, 11.744], [10.271, 7.116, 8.452], [10.006, 3.238, 6.922], [5.762, 9.728, 13.515], [5.529, 2.972, 11.881], [5.298, 10.439, 6.239], [5.914, 5.415, 10.77], [7.028, 2.438, 11.547], [10.113, 4.796, 7.368], [2.876, 5.554, 7.073], [8.895, 7.682, 9.111], [7.199, 1.993, 10.032], [8.64, 6.354, 12.378], [5.896, 10.068, 10.717], [0.522, 1.043, 13.104], [7.769, 4.51, 14.111], [8.03, 8.326, 7.906], [3.673, 4.218, 10.597], [1.516, 6.285, 6.488], [2.435, 8.092, 13.211], [10.47, 9.82, 10.717], [4.183, 9.732, 8.405], [7.199, 1.094, 12.451], [0.881, 2.665, 6.273], [4.234, 6.1, 6.35], [9.322, 8.921, 10.054], [4.491, 3.96, 15.46], [3.62, 9.105, 10.934], [2.59, 5.349, 10.212], [3.01, 3.944, 6.88], [10.464, 6.344, 7.029], [6.355, 4.455, 5.665], [4.367, 0.51, 7.443], [10.177, 4.253, 12.915], [0.571, 0.339, 9.594], [6.333, 6.352, 9.517], [2.219, 2.569, 7.191], [7.271, 3.165, 6.08], [0.4, 1.921, 9.346], [5.464, 7.723, 9.55], [9.401, 7.14, 6.023], [5.075, 1.674, 8.345], [4.039, 3.371, 19.73], [9.56, 10.756, 22.843], [3.786, 0.525, 18.817], [7.668, 0.66, 18.525], [6.059, 9.293, 21.45], [9.932, 6.674, 19.194], [2.56, 1.516, 21.263], [2.56, 4.041, 21.451], [7.81, 1.55, 23.219], [9.701, 8.136, 15.451], [6.94, 7.577, 16.967], [7.719, 5.701, 19.026], [7.809, 8.174, 21.739], [4.308, 6.8, 23.211], [9.578, 6.093, 15.615], [6.727, 4.039, 18.52], [2.56, 10.758, 22.844], [4.311, 9.608, 23.271], [9.558, 1.51, 21.26], [5.657, 0.557, 18.196], [5.1, 5.273, 18.175], [8.027, 8.073, 19.636], [0.629, 8.079, 19.721], [5.97, 9.129, 18.618], [7.609, 5.849, 15.595], [4.31, 1.55, 23.214], [2.56, 9.291, 21.452], [5.818, 10.414, 16.284], [6.06, 6.767, 21.258], [3.147, 5.303, 19.356], [4.31, 2.925, 21.744], [9.56, 4.036, 21.455], [6.06, 5.51, 22.84], [7.807, 4.36, 23.27], [4.308, 8.177, 21.741], [9.475, 1.691, 19.056], [7.809, 9.608, 23.266], [5.95, 8.593, 15.265], [0.818, 2.561, 19.532], [0.811, 4.357, 23.27], [7.802, 7.776, 14.538], [6.061, 10.759, 22.843], [9.561, 9.287, 21.452], [0.807, 6.798, 23.22], [8.221, 9.256, 18.02], [5.445, 2.564, 17.534], [9.563, 6.76, 21.259], [2.646, 2.154, 18.774], [2.554, 6.765, 21.261], [4.31, 4.36, 23.269], [1.93, 1.328, 16.934], [10.657, 0.537, 16.397], [0.809, 8.171, 21.745], [1.095, 8.762, 11.195], [6.163, 7.112, 18.955], [1.233, 5.655, 18.792], [0.81, 9.607, 23.271], [7.809, 6.801, 23.211], [2.998, 6.111, 14.916], [2.559, 5.509, 22.843], [7.808, 2.923, 21.745], [9.633, 7.774, 17.565], [4.147, 7.168, 19.442], [0.81, 2.922, 21.744], [6.06, 4.042, 21.449], [9.699, 2.241, 17.12], [7.839, 8.937, 12.165], [3.969, 8.57, 15.355], [6.062, 1.516, 21.262], [9.56, 5.508, 22.843], [0.808, 1.548, 23.215], [8.766, 9.891, 16.083], [10.19, 8.33, 13.533], [10.124, 10.406, 18.322], [0.921, 4.237, 15.857], [3.108, 7.608, 14.546], [8.579, 7.821, 12.947], [1.096, 8.966, 13.507], [3.794, 0.925, 14.569], [2.451, 8.82, 18.054], [1.382, 2.406, 12.608], [2.939, 3.9, 17.649], [7.583, 1.977, 15.28], [5.626, 6.377, 14.956], [7.958, 2.942, 19.621], [10.267, 1.444, 14.489], [4.427, 3.803, 17.043], [7.505, 4.242, 16.757]]}, "run_times": ["melt and quench of 2 cells with the learned potential PET-MAD, 64 runs (160 atoms): 2,158 to 6,108 s each on 4 vCPUs (AMD EPYC, Intel Xeon).", "r²SCAN relaxation, 128 runs (160 atoms): 242 to 1,417 s each on 16 vCPUs (AMD EPYC, Intel Xeon).", "HSE06 single point, 4 runs (160 atoms): 644 to 973 s each on 16 vCPUs (AMD EPYC, Intel Xeon)."]}